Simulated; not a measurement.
{"formula": "Ca2Sn", "space_group": "Pnma", "property": "point defect", "of": {"defect": "La on Ca's site", "site": ["Ca", "4c", 0.0216, 0.25, 0.1839]}, "method": {"name": "HSE06 supercell at one k-point, with the atoms held where r²SCAN left them after a search in PBEsol, and corrected for its size", "program": "VASP 6.6.1, with our DFT code for the band gap and the permittivities, and pydefect 0.10.1 for the correction"}, "notes": ["Only the nearest neighbours are listed, so longer bonds may be left out."], "caution": "Some of these results are doubtful; see the notes after them.", "structure": {"cell": {"a": 7.926, "b": 5.067, "c": 9.532}, "sites": [["Ca", "4c", 0.0216, 0.25, 0.1839], ["Ca", "4c", 0.1574, 0.25, 0.5715], ["Sn", "4c", 0.2508, 0.25, 0.8921]], "relaxed_in": "r²SCAN", "starting_structure": "a calculated one from the Materials Project"}, "values": {"host_band_gap_eV": 0.39, "stable_charges": null, "transition_levels": [{"charges": "+1/0", "above_valence_band_eV": null, "below_conduction_band_eV": null}]}, "ground_state": {"method": "r²SCAN", "program": "our DFT code", "energy_above_hull_meV_per_atom": 0, "magnetic_order": "none"}, "notes_on_the_results": {"notes": ["Charges from +1 to −1 were calculated, in a supercell of 48 atoms whose images lie 12.4 Å apart. There, at one mean-value k-point, away from Γ, VASP relaxed eleven defect structures with PBEsol, and then, with r²SCAN, the best at each charge that the defect held. A relaxation stops, often at its first step in the second functional, once it is predicted to gain under 4 meV more in the first or 8 meV in the second, and that gain is counted. One that runs out of steps may have up to 50 meV left. The size correction (after Kumagai and Oba) uses a static permittivity of 22 to 26 by axis, from our DFT code's perturbation theory with r²SCAN. That functional gives this crystal a direct gap of only 0.31 eV, so the permittivity is a rough one, from a coarse k-mesh that avoids the points of high symmetry. Of two sites it is on the one that is lowest at a charge of +1, by 0.12 eV in PBEsol. Its other charges were started only there, and on another site its levels may differ.", "VASP then ran HSE06 on two of the defect's structures and on the perfect cell, with the atoms held. Those are the states that were stable in r²SCAN or might become so, with any other spin that lay lowest in PBEsol but that neither of the two could hold, and the hybrid hasn't tested any other charge. The valence-band top is the perfect cell's highest level, moved by r²SCAN's step from its k-point to the true top, and the gap of 0.4 eV is HSE06's by our DFT code. These values leave out spin–orbit coupling, which hardly changes the ground state's gap.", "The study in r²SCAN has these doubts. At a charge of 0 the electron settles on La, whose empty 4f levels r²SCAN puts too low, so that charge's energy and levels aren't settled. The hybrid ran only on its structures, so a level beside a charge of 0 isn't settled here either.", "As the Fermi level rises through the gap, the defect's charge seems to go from +1 to 0. (+1/0) is shallow: no deeper state of its electron was found, and a hydrogen-like model with a calculated band mass of 0.28 free-electron masses binds it by under 0.01 eV. No negative state was found to be stable in the gap.", "Counting from the valence-band top, the study from r²SCAN's energies, in the same gap, has (+1/0) at 0.38 eV. Not all of that study's levels are settled.", "At a charge of +1, it has 5 Sn at 3.27 to 3.63 Å and 6 Ca at 3.74 to 3.87 Å, where Ca had 5 Sn at 3.32 to 3.69 Å and 6 Ca at 3.72 to 3.85 Å.", "Where La has a partly filled d or f shell, its levels are less sure, since its structures and spins come from semilocal functionals, and a hybrid too can misplace such a shell. At a charge of −1 the extra electrons spread widely from each of the search's usual starting structures that settled in PBEsol, whose conduction band lies too low. So four distorted starting structures were relaxed again at a k-point where that band lies 0.32 eV higher. None gave a settled structure with those electrons localised in the gap. A DX centre isn't ruled out.", "The remaining notes are on the crystal's structure and ground state.", "In r²SCAN, a gap as narrow as this crystal's is often half the real one, or less."], "on_the_method": {"known_error": "Twenty donors' levels were 0.13 eV from measured ones on average, but the eight deeper than 0.1 eV were 0.3 off and the worst 1.2."}}, "run_times": {"this_property": ["Our DFT code, r²SCAN single point (12 atoms, 45 k-points): 11 s on 4 vCPUs (AMD EPYC).", "Our DFT code, HSE06 single point with band energies (12 atoms, 54 k-points, bands at 3 k-points): 4.5 min on 16 vCPUs (AMD EPYC).", "Our DFT code, r²SCAN single point with band energies (12 atoms, 54 k-points, bands at 4 k-points): 12 s on 4 vCPUs (AMD EPYC).", "Our DFT code, r²SCAN DFPT permittivity and Born charges with their ground state (12 atoms, 45 k-points): 3.5 min on 16 vCPUs (AMD EPYC).", "Our DFT code, r²SCAN DFPT Γ-point phonons with their ground state (12 atoms, 45 k-points): 17 min on 16 vCPUs (AMD EPYC).", "pydefect, finite-size charge corrections, 11 runs: 2 s each on 4 vCPUs (AMD EPYC), summing to 22 s.", "Its runs, timed or not, include those on the perfect crystal, and the semilocal search for the defect's structures."]}}